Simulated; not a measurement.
{"formula": "Rb3KVCl6", "space_group": "R-3c", "property": "magnetic ordering temperature, exchange couplings and magnons", "method": {"name": "r²SCAN+U+rVV10 (U = 1 eV on V) fit to collinear orders' energies, with a classical Monte Carlo", "program": "The DFT code and UppASD 6.0.2", "known_error": "On oxides and fluorides with a U it was mostly too low, and came within a quarter of the measured ordering temperature for 7 of 9 in our first test but only 1 of 11 in a second, where it gave 0.1 to 2 times the measured one, and it was far too high for a ferromagnetic iodide."}, "notes": ["These values belong to the calculated collinear order, which may well not be the real one, and another order would have others.", "The couplings are from the energies of collinear orders, with the relaxed crystal held. 10 runs were made, in cells of up to 44 atoms. The k-meshes have 8 to 27 points.", "The magnons are from linear spin-wave theory without anisotropy.", "The Curie–Weiss temperature is much rougher than an ordering temperature, and can have the wrong sign where couplings compete.", "A coupling's neighbours are the number of such pairs that an atom of its first site has, on average.", "With the same couplings, quantum spins S would have mean-field and Curie–Weiss temperatures (S + 1)/S times as large as these classical ones.", "With a U the couplings and magnons may still be too strong. Classical spins order too low, which can hide that in the temperature.", "The remaining notes are on the crystal's structure and ground state.", "In our tests on five chlorides and bromides, the gap in r²SCAN with a U was up to 1.5 eV too narrow.", "r²SCAN+U+rVV10 can choose the wrong magnetic order, or give one to a crystal that really has none."], "caution": "The crystal's structure or ground state is in some doubt; see the notes after the results.", "structure": {"cell": {"a": 12.23, "c": 14.894}, "sites": [["Rb", "18e", 0.3709, 0, 0.25], ["K", "6a", 0, 0, 0.25], ["V", "6b", 0, 0, 0], ["Cl", "36f", 0.0241, 0.1789, 0.4006]], "relaxed_in": "r²SCAN+U+rVV10 (U = 1 eV on V)", "starting_structure": "a guess, made by putting other elements into another crystal's structure, and relaxing or resizing it with learned potentials"}, "values": {"neel_temperature_K": 0.71, "mean_field_temperature_K": 0.98, "curie_weiss_temperature_K": -0.78, "model_keeps_the_order": true, "magnon_bandwidth_meV": 0.19, "fastest_magnon_speed_km_per_s": 0.14, "slowest_magnon_speed_km_per_s": 0.08, "mean_spins_with_what_they_induce_μB": {"V": 3.0}, "chief_couplings": [{"pair": "V–V", "distance_Å": 7.45, "neighbours": 2, "spins": "opposed", "J_meV": -0.07}, {"pair": "V–V", "distance_Å": 7.48, "neighbours": 6, "spins": "opposed", "J_meV": -0.02}, {"pair": "V–V", "distance_Å": 8.63, "neighbours": 6, "spins": "parallel", "J_meV": 0.0}]}, "ground_state": {"method": "r²SCAN+U+rVV10", "program": "dft", "energy_above_hull_meV_per_atom": 0, "magnetic_order": "antiferromagnetic", "kind_of_order_is_decided_in_this_method": false}, "notes_on_the_results": {"notes": ["They are fitted to E = −Σ J e·e over pairs of unit vectors, so a positive J favours parallel spins. There are 3 couplings, out to 8.6 Å, which take in those of longer bonds. The fit misses the energies by 0.00 meV per spin, where those energies span 0.23 meV per spin.", "All of one atom's couplings add up to: V +0.25 meV. In such a sum each counts as positive where it favours this order. In the model, parallel spins lie 0.23 meV per spin above this order, with the structure held.", "In the model this order is stable against every small turn, so no spiral, canting or other order lies lower.", "The remaining notes are on the crystal's structure and ground state.", "The magnetic order is undecided, since the lowest states are too close to rank with confidence. The spins lie 7.4 Å or more apart and hardly couple, so they would be paramagnetic at all but the lowest temperatures.", "The gap depends on the order: in r²SCAN+U+rVV10 and on the same k-points, another state, with a net moment of 3.0 μB per formula unit, has a gap that is 0.07 eV narrower."]}, "run_times": {"this_property": ["r²SCAN+U+rVV10 single point, 10 runs (spin-polarised): from 11 s (22 atoms, 3×3×3 k-mesh) to 31 s (44 atoms, 12 k-points) on 16 vCPUs (Intel Xeon), summing to 3.7 min.", "UppASD, classical Heisenberg Monte Carlo temperature scan with the model's ground state and spin waves (2 spins and 14 couplings per cell, supercells of some thousands of spins): 19 s on 16 vCPUs (AMD EPYC).", "Together these used 64 vCPU-minutes."]}}